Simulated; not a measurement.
{"formula": "BaLa2ScO5", "space_group": "Immm", "property": "optical response and colour of a metal", "method": {"name": "r²SCAN", "program": "dft", "known_error": "In our tests on 21 metals, its reflectance near 633 nm missed the measured one by 4 percentage points in the median, but by 19 to 28 in copper, TiN and AuAl₂, and in an earlier test by 38 in VN."}, "notes": ["The spectrum is that of independent particles, without local fields or spin–orbit coupling. The free electrons' damping isn't calculated, but taken as 0.1 eV. The transitions between bands are smeared by 0.1 eV, and their lifetimes, which would smooth peaks and dips, are left out.", "A reflectance is a flat surface's at normal incidence, and the colour is that of its mirror reflection in daylight. They and ε are means over polarisations. The film is free-standing and has that mean ε, and the sunlight is AM1.5G. The sphere is far smaller than the wavelength, and a value for a range is a mean over photon energy. The dip is the lowest clear local minimum from 390 to 750 nm, and its place is only rough.", "These are the figures of the magnetic order that is given, and can change much with that order. The plasma energy and colour can be far off if the moments are false. r²SCAN misplaces the f levels of La, so the transitions from or to them are unreliable.", "The remaining notes are on the crystal's structure and ground state.", "Without a U, r²SCAN can turn an insulating oxide or halide with moments into a metal.", "r²SCAN can give a metal moments that are too large, or that the real one lacks, and can choose the wrong order."], "caution": "Some of these results are doubtful; see the notes after them.", "structure": {"cell": {"a": 4.046, "b": 6.094, "c": 11.81}, "sites": [["Ba", "2a", 0, 0, 0], ["La", "4j", 0.5, 0, 0.2842], ["Sc", "2c", 0.5, 0.5, 0], ["O", "2d", 0.5, 0, 0.5], ["O", "8l", 0, 0.2325, 0.3634]], "relaxed_in": "r²SCAN", "starting_structure": "a calculated one from the Alexandria database"}, "values": {"unscreened_plasma_energy_of_free_electrons_eV": null, "polarisation_of_plasmon_and_onset": "none, as they are those of the mean ε", "lowest_plasmon_eV": null, "interband_onset_eV": null, "reflectance_percent": {"450 nm": 11, "550 nm": 11, "633 nm": 17, "650 nm": 18}, "permittivity_at_633_nm": {"ε1": 3.2, "ε2": 1.8}, "dip_in_reflectance": {"wavelength_nm": 490, "reflectance_percent": 11}, "interband_ε2": {"0.5 eV": 7.1, "0.75 eV": 10, "1 eV": 7.9, "1.25 eV": 3.4, "1.5 eV": 2.1, "2 eV": 1.7, "3 eV": 1.0, "5 eV": 1.9}, "colour_CIELAB": {"L*": 42, "a*": 7, "b*": 3, "C*": 8}, "sunlight_absorbed_by_an_opaque_piece_percent": 80, "daylight_through_a_10_nm_film_percent": 84, "width_of_hyperbolic_range_eV": 0.0, "absorption_of_a_small_sphere_in_water_um2_per_um3": {"400 to 700 nm": 7.8, "700 to 1350 nm": 10}, "mean_interband_ε2_from_800_to_2500_nm": 6.4}, "ground_state": {"method": "r²SCAN", "program": "dft", "energy_above_hull_meV_per_atom": 58, "magnetic_order": "ferromagnetic", "kind_of_order_is_decided_in_this_method": false}, "notes_on_the_results": {"notes": ["In this method it is a semimetal, whose few free carriers depend on how the Fermi level is smeared. Their plasma energy comes out about 1.3 eV (1.0 along a, 1.0 along b and 1.7 along c), which is too rough to count as a value, and the plasmon gets none either.", "Up to 8 eV, the mean ε₂ of the transitions between bands has a local peak of 10 at 0.8 eV. It is already over 1 at 0.3 eV, the lowest energy that is looked at, so no onset is given. But it falls under 1 higher up. Counting only energies below 5 eV, it stays there longest from 3.07 eV, and that stretch ends at 4.33 eV.", "At 633 nm, depending on the polarisation, it reflects 14% along a, 18% along b and 18% along c, a contrast of 5 points by the unrounded values.", "Between 0.5 and 5 eV, a small sphere of it in water absorbs with its most prominent peak at 1.72 eV, where its cross-section for each volume is 15 μm² per μm³ and ε is −1.3 + 3.0i for the polarisation that absorbs most. The sphere's plasmon needs ε₁ near −3.5 and a small ε₂.", "From 0.88 eV to 1.94 eV, ε₁ is negative for one polarisation and positive for another. But to count as hyperbolic it has to be larger in size than ε₂ in both, and no such range is 0.05 eV wide. Within that stretch it comes nearest at 1.24 eV, where ε is 3.1 + 1.6i along a, 3.3 + 1.0i along b and −4.9 + 8.1i along c.", "The remaining notes are on the crystal's structure and ground state.", "The magnetic order is undecided, since no order with opposed spins was tried."]}, "run_times": {"this_property": ["r²SCAN single point with independent-particle optics (9 atoms, 648 k-points, 324-point k-mesh for the optics, 115 bands, k·p interpolation between the k-points, spin-polarised): 46 s on 16 vCPUs (AMD EPYC)."]}}